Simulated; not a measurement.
{"formula": "Hf3Ir5", "space_group": "Cmmm", "property": "optical response and colour of a metal", "method": {"name": "r²SCAN", "program": "dft", "known_error": "In our tests on 21 metals, its reflectance near 633 nm missed the measured one by 4 percentage points in the median, but by 19 to 28 in copper, TiN and AuAl₂, and in an earlier test by 38 in VN."}, "notes": ["The spectrum is that of independent particles, without local fields or spin–orbit coupling. The free electrons' damping isn't calculated, but taken as 0.1 eV. The transitions between bands are smeared by 0.1 eV, and their lifetimes, which would smooth peaks and dips, are left out.", "A reflectance is a flat surface's at normal incidence, and the colour is that of its mirror reflection in daylight. They and ε are means over polarisations. The film is free-standing and has that mean ε, and the sunlight is AM1.5G. The sphere is far smaller than the wavelength, and a value for a range is a mean over photon energy.", "The lowest plasmon is taken as the first energy at which ε₁ rises through zero with an ε₂ under 2, or under 5 if that zero is sharp. The strongest peak of energy loss can lie far higher. Over 8 eV ε₁ often grazes zero, so the plasmon can be many eV wide, and another zero could have counted. Its energy hasn't been tested against measurement."], "values": {"unscreened_plasma_energy_of_free_electrons_eV": 3.77, "least_unscreened_plasma_energy_over_polarisations_eV": 3.57, "polarisation_of_plasmon_and_onset": "along b", "lowest_plasmon_eV": 14.25, "interband_onset_eV": null, "reflectance_percent": {"450 nm": 49, "550 nm": 54, "633 nm": 54, "650 nm": 54}, "permittivity_at_633_nm": {"ε1": 7.7, "ε2": 25}, "interband_ε2": {"0.5 eV": 52, "0.75 eV": 35, "1 eV": 27, "1.25 eV": 29, "1.5 eV": 28, "2 eV": 25, "3 eV": 20, "5 eV": 14}, "colour_CIELAB": {"L*": 78, "a*": -1, "b*": 4, "C*": 4}, "sunlight_absorbed_by_an_opaque_piece_percent": 45, "daylight_through_a_10_nm_film_percent": 18, "width_of_hyperbolic_range_eV": 0.0, "absorption_of_a_small_sphere_in_water_um2_per_um3": {"400 to 700 nm": 10, "700 to 1350 nm": 4.2}, "mean_interband_ε2_from_800_to_2500_nm": 32}, "structure": {"cell": {"a": 7.445, "b": 8.347, "c": 4.214}, "sites": [["Hf", "2a", 0, 0, 0], ["Hf", "4j", 0, 0.2873, 0.5], ["Ir", "2b", 0.5, 0, 0], ["Ir", "4e", 0.25, 0.25, 0], ["Ir", "4h", 0.2226, 0, 0.5]], "relaxed_in": "r²SCAN", "starting_structure": "a calculated one, made by putting other elements into a structure from the Materials Project or the Crystallography Open Database and relaxing it with the learned potential PET-OMat"}, "ground_state": {"method": "r²SCAN", "program": "dft", "energy_above_hull_meV_per_atom": 15, "magnetic_order": "none"}, "notes_on_the_results": {"notes": ["The free electrons' plasma energy is 3.77 eV (3.6 along a, 4.1 along b and 3.6 along c). The plasmon is given for light polarised along b, where the crystal conducts best. That polarisation's ε₁ first rises through zero at 1.14 eV, but with an ε₂ of 20 that is too damped to count as a plasmon. The lowest zero that is sharp, or has little loss, is the plasmon at 14.25 eV.", "For light polarised along b, the ε₂ of the transitions between bands is already over 1 at 0.3 eV, the lowest energy that is looked at, so no onset is given. A clear window, in which it stays under 1 just above the plasmon, is looked for only where the plasmon lies under 5 eV.", "At 633 nm, by axis, ε is 4.0 + 30i along a, 11 + 19i along b and 7.6 + 27i along c. Depending on the polarisation, it reflects 58% along a, 47% along b and 55% along c, a contrast of 11 points.", "The absorption of a small sphere of it in water has no strong, clear peak between 0.5 and 5 eV, but rises to 36 μm² per μm³ by 5 eV. The sphere's plasmon needs ε₁ near −3.5 and a small ε₂.", "From 3.42 eV to 5.19 eV, ε₁ is negative for one polarisation and positive for another, and that is the widest of several such stretches. But to count as hyperbolic it has to be larger in size than ε₂ in both, and no such range is 0.05 eV wide. Within that stretch it comes nearest at 3.92 eV, where ε is 3.7 + 17i along a, 2.5 + 20i along b and −3.6 + 17i along c."]}, "run_times": {"this_property": ["r²SCAN single point with independent-particle optics (8 atoms, 432 k-points, 164 bands, k·p interpolation between the k-points): 2.6 min on 4 vCPUs (AMD EPYC)."]}}